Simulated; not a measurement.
{"formula": "PtF4", "space_group": "Fdd2", "property": "band gap under pressure", "method": {"name": "r²SCAN, from cells of slightly less and more volume with the shape and atoms relaxed, at 0 K", "program": "dft", "known_error": "In our tests of r²SCAN on nine mostly stiff crystals without moments, the gap's dE/d ln V was on average 1.0 eV from the measured one and its dE/dP 7 meV per GPa, though a soft crystal's error per GPa can be many times that."}, "notes": ["The slopes leave out spin–orbit coupling, which can change them.", "The remaining notes are on the crystal's structure and ground state.", "In our tests on compounds of Rh, Ir, Pd, Pt or Au with oxygen or a halogen, the gap in r²SCAN was typically 30 to 50% narrower than HSE06's, which may itself be too wide.", "With spin–orbit coupling a gap in r²SCAN is usually too narrow, so it needn't be nearer the real one than the gap without."], "caution": "Some of these results are doubtful; see the notes after them.", "values": {"gap_slope_with_pressure_meV_per_GPa": 23.8, "gap_slope_with_log_volume_eV": -0.86, "least_direct_gap_slope_with_log_volume_eV": -0.95, "hydrostatic_bulk_modulus_GPa": 35.9}, "structure": {"cell": {"a": 9.288, "b": 9.568, "c": 5.732}, "sites": [["Pt", "8a", 0, 0, 0], ["F", "16b", 0.1181, 0.0857, 0.7766], ["F", "16b", 0.12, 0.0878, 0.2602]], "relaxed_in": "r²SCAN", "starting_structure": "a measured one from the Crystallography Open Database"}, "ground_state": {"method": "r²SCAN", "program": "dft", "energy_above_hull_meV_per_atom": 0, "band_gap_eV": 1.84, "band_gap_with_spin_orbit_eV": 1.71, "magnetic_order": "none"}, "notes_on_the_results": {"notes": ["With 2% less and more volume (steps of 0.02 in ln V), and the shape and atoms relaxed, the pressure changes by +0.78 and −0.66 GPa, which is a bulk modulus of 35.9 GPa. Each 1% of volume changes a by 0.18%, b by 0.00% and c by 0.82%.", "The r²SCAN gap changes by +18 meV when squeezed and by −16 meV when stretched, so dE/d ln V is −0.86 eV and dE/dP is 23.8 meV per GPa.", "The least direct gap changes by +20 meV when squeezed and by −18 meV when stretched, so its dE/d ln V is −0.95 eV and its dE/dP is 26.5 meV per GPa.", "A slope of under 1 eV in the volume is within the method's error, so even its sign is unsure."]}, "run_times": {"this_property": ["r²SCAN relaxation in a fixed cell, 8 runs (10 atoms, 288 k-points): from 11 s (2 steps) to 51 s (7 steps) on 16 vCPUs, summing to 3.3 min.", "r²SCAN single point with band energies, 3 runs (10 atoms, 72 k-points): from 17 s (bands at 66 k-points) to 20 s (bands at 67 k-points) on 4 vCPUs, summing to 54 s.", "Together these used 57 vCPU-minutes."]}}